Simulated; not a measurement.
{"series": "Ions by the loss of Cp from MCp(OH)2, in the gas", "what_changes": "the central atom, M", "about": "These values are gathered from the members' own records, and the series may have further members that aren't given here. A pair of members is compared in the methods that have both. The methods disagree on it if two put it in opposite orders, each by more than any stated margin, and it's otherwise too close to tell if one is within that margin. Signs are counted likewise. A percentage is null where the mean size is within the margin. Agreement between methods doesn't show that they're right.", "quantities": [{"quantity": "the threshold at 0 K of dissociative attachment, with the electron on what is lost, in eV", "methods_and_checks": ["A threshold is the least energy that an electron has to bring for the parts at rest, with no barrier or resonance calculated, and a negative one means that the step gives out energy. Single points in PySCF, in a triple-zeta basis with diffuse functions (quadruple zeta for CCSD(T)), on ωB97X-D3(BJ) structures, with a shared spin–orbit shift and, unless the value is vertical, zero-point energy. A member may never have been made. Each ion has the lowest form that any start reached. Other isomers weren't searched for, and may lie lower. Thresholds of attachment aren't checked against measurements."], "members": [{"member": "e⁻ + TiCp(OH)2 → Ti(OH)2 + Cp⁻", "ωB97M-V": 2.22, "PBE0-D3(BJ)": 2.24, "r²SCAN-D4": 2.31, "B2GP-PLYP-D3(BJ)": 2.22, "CCSD(T)": 2.42}, {"member": "e⁻ + ZrCp(OH)2 → Zr(OH)2 + Cp⁻", "note": "The methods disagree on the spin of Zr(OH)2: the singlet is lower in ωB97M-V, by up to 0.05 eV. The relaxed Zr(OH)2 is taken as the triplet in every method.", "ωB97M-V": 2.88, "PBE0-D3(BJ)": 2.79, "r²SCAN-D4": 2.73, "B2GP-PLYP-D3(BJ)": 2.91, "CCSD(T)": 2.91}, {"member": "e⁻ + HfCp(OH)2 → Hf(OH)2 + Cp⁻", "ωB97M-V": 2.36, "PBE0-D3(BJ)": 2.58, "r²SCAN-D4": 2.89, "B2GP-PLYP-D3(BJ)": 2.49, "CCSD(T)": 2.31}, {"member": "e⁻ + MoCp(OH)2 → Mo(OH)2 + Cp⁻", "note": "The methods disagree on the spin of MoCp(OH)2: the quartet is lower in PBE0-D3(BJ) and r²SCAN-D4, by up to 0.10 eV. The relaxed MoCp(OH)2 is taken as the doublet in every method.", "ωB97M-V": 1.82, "PBE0-D3(BJ)": 1.64, "r²SCAN-D4": 1.63, "B2GP-PLYP-D3(BJ)": 1.82, "CCSD(T)": 1.86}], "agreement": {"margin": 0.05, "all methods": {"on_each_member's_sign": {"agree": 4, "disagree": 0}, "on_each_pair's_order": {"agree": 4, "disagree": 2}}, "PBE0-D3(BJ) against ωB97M-V": {"on_each_member's_sign": {"agree": 4, "disagree": 0}, "on_each_pair's_order": {"agree": 6, "disagree": 0}, "mean_difference": -0.0075, "mean_absolute_difference_as_percent_of_the_mean_size": 5.5, "mean_absolute_difference_in_changes_between_members_as_percent_of_their_mean_size": 39.5}, "r²SCAN-D4 against ωB97M-V": {"on_each_member's_sign": {"agree": 4, "disagree": 0}, "on_each_pair's_order": {"agree": 5, "disagree": 1}, "mean_difference": 0.07, "mean_absolute_difference_as_percent_of_the_mean_size": 10.3, "mean_absolute_difference_in_changes_between_members_as_percent_of_their_mean_size": 72.3}, "B2GP-PLYP-D3(BJ) against ωB97M-V": {"on_each_member's_sign": {"agree": 4, "disagree": 0}, "on_each_pair's_order": {"agree": 6, "disagree": 0}, "mean_difference": 0.04, "mean_absolute_difference_as_percent_of_the_mean_size": 1.7, "mean_absolute_difference_in_changes_between_members_as_percent_of_their_mean_size": 12.7}, "CCSD(T) against ωB97M-V": {"on_each_member's_sign": {"agree": 4, "disagree": 0}, "on_each_pair's_order": {"agree": 5, "disagree": 1}, "mean_difference": 0.055, "mean_absolute_difference_as_percent_of_the_mean_size": 3.4, "mean_absolute_difference_in_changes_between_members_as_percent_of_their_mean_size": 22.9}}}, {"quantity": "the threshold at 0 K of dissociative ionisation, in eV", "methods_and_checks": ["A threshold is the least energy that an electron has to bring for the parts at rest, with no barrier or resonance calculated, and a negative one means that the step gives out energy. Single points in PySCF, in a triple-zeta basis with diffuse functions (quadruple zeta for CCSD(T)), on ωB97X-D3(BJ) structures, with a shared spin–orbit shift and, unless the value is vertical, zero-point energy. A member may never have been made. Each ion has the lowest form that any start reached. Other isomers weren't searched for, and may lie lower. The check that follows covers only the members that are marked as within it. On 16 measured thresholds of dissociative ionisation (of halomethanes, three hydrides and three carbonyls), ωB97M-V is off by a mean of 0.25 eV (2.1%), which passes the limit of 3% that was set beforehand, as do its trends."], "members": [{"member": "e⁻ + ZrCp(OH)2 → Zr(OH)2⁺ + Cp + 2 e⁻", "ωB97M-V": 10.71, "PBE0-D3(BJ)": 10.64, "r²SCAN-D4": 10.53, "B2GP-PLYP-D3(BJ)": 10.87, "CCSD(T)": 10.88}, {"member": "e⁻ + HfCp(OH)2 → Hf(OH)2⁺ + Cp + 2 e⁻", "ωB97M-V": 10.81, "PBE0-D3(BJ)": 10.69, "r²SCAN-D4": 10.68, "B2GP-PLYP-D3(BJ)": 10.87, "CCSD(T)": 10.85}, {"member": "e⁻ + MoCp(OH)2 → Mo(OH)2⁺ + Cp + 2 e⁻", "note": "The methods disagree on the spin of MoCp(OH)2: the quartet is lower in PBE0-D3(BJ) and r²SCAN-D4, by up to 0.10 eV. The relaxed MoCp(OH)2 is taken as the doublet in every method.", "ωB97M-V": 10.66, "PBE0-D3(BJ)": 10.45, "r²SCAN-D4": 10.33, "B2GP-PLYP-D3(BJ)": 10.62, "CCSD(T)": 10.69}], "agreement": {"margin": 0.05, "all methods": {"on_each_member's_sign": {"agree": 3, "disagree": 0}, "on_each_pair's_order": {"agree": 1, "disagree": 0, "too_close_to_tell": 2}}, "PBE0-D3(BJ) against ωB97M-V": {"on_each_member's_sign": {"agree": 3, "disagree": 0}, "on_each_pair's_order": {"agree": 1, "disagree": 0, "too_close_to_tell": 2}, "mean_difference": -0.133, "mean_absolute_difference_as_percent_of_the_mean_size": 1.2, "mean_absolute_difference_in_changes_between_members_as_percent_of_their_mean_size": 93.3}, "r²SCAN-D4 against ωB97M-V": {"on_each_member's_sign": {"agree": 3, "disagree": 0}, "on_each_pair's_order": {"agree": 2, "disagree": 0, "too_close_to_tell": 1}, "mean_difference": -0.213, "mean_absolute_difference_as_percent_of_the_mean_size": 2.0, "mean_absolute_difference_in_changes_between_members_as_percent_of_their_mean_size": 133.3}, "B2GP-PLYP-D3(BJ) against ωB97M-V": {"on_each_member's_sign": {"agree": 3, "disagree": 0}, "on_each_pair's_order": {"agree": 1, "disagree": 0, "too_close_to_tell": 2}, "mean_difference": 0.06, "mean_absolute_difference_as_percent_of_the_mean_size": 0.8, "mean_absolute_difference_in_changes_between_members_as_percent_of_their_mean_size": 133.3}, "CCSD(T) against ωB97M-V": {"on_each_member's_sign": {"agree": 3, "disagree": 0}, "on_each_pair's_order": {"agree": 1, "disagree": 0, "too_close_to_tell": 2}, "mean_difference": 0.08, "mean_absolute_difference_as_percent_of_the_mean_size": 0.7, "mean_absolute_difference_in_changes_between_members_as_percent_of_their_mean_size": 93.3}}}, {"quantity": "the threshold at 0 K of dissociative attachment, with the electron on what remains, in eV", "methods_and_checks": ["A threshold is the least energy that an electron has to bring for the parts at rest, with no barrier or resonance calculated, and a negative one means that the step gives out energy. Single points in PySCF, in a triple-zeta basis with diffuse functions (quadruple zeta for CCSD(T)), on ωB97X-D3(BJ) structures, with a shared spin–orbit shift and, unless the value is vertical, zero-point energy. A member may never have been made. Each ion has the lowest form that any start reached. Other isomers weren't searched for, and may lie lower. Thresholds of attachment aren't checked against measurements."], "members": [{"member": "e⁻ + ZrCp(OH)2 → Zr(OH)2⁻ + Cp", "ωB97M-V": 4.01, "PBE0-D3(BJ)": 4.07, "r²SCAN-D4": 4.01, "B2GP-PLYP-D3(BJ)": 4.16, "CCSD(T)": 3.99}, {"member": "e⁻ + HfCp(OH)2 → Hf(OH)2⁻ + Cp", "ωB97M-V": 4.04, "PBE0-D3(BJ)": 4.06, "r²SCAN-D4": 4.09, "B2GP-PLYP-D3(BJ)": 4.18, "CCSD(T)": 3.97}, {"member": "e⁻ + MoCp(OH)2 → Mo(OH)2⁻ + Cp", "note": "The methods disagree on the spin of MoCp(OH)2: the quartet is lower in PBE0-D3(BJ) and r²SCAN-D4, by up to 0.10 eV. The relaxed MoCp(OH)2 is taken as the doublet in every method. In the reference determinant of B2GP-PLYP-D3(BJ), Mo(OH)2⁻ is a mixture of spins (⟨S²⟩ is 4.06, against 3.75 for a pure quartet), which makes B2GP-PLYP-D3(BJ) less sure.", "ωB97M-V": 2.76, "PBE0-D3(BJ)": 2.78, "r²SCAN-D4": 2.79, "B2GP-PLYP-D3(BJ)": 2.93, "CCSD(T)": 2.8}], "agreement": {"margin": 0.05, "all methods": {"on_each_member's_sign": {"agree": 3, "disagree": 0}, "on_each_pair's_order": {"agree": 2, "disagree": 0, "too_close_to_tell": 1}}, "PBE0-D3(BJ) against ωB97M-V": {"on_each_member's_sign": {"agree": 3, "disagree": 0}, "on_each_pair's_order": {"agree": 2, "disagree": 0, "too_close_to_tell": 1}, "mean_difference": 0.0333, "mean_absolute_difference_as_percent_of_the_mean_size": 0.9, "mean_absolute_difference_in_changes_between_members_as_percent_of_their_mean_size": 3.1}, "r²SCAN-D4 against ωB97M-V": {"on_each_member's_sign": {"agree": 3, "disagree": 0}, "on_each_pair's_order": {"agree": 2, "disagree": 0, "too_close_to_tell": 1}, "mean_difference": 0.0267, "mean_absolute_difference_as_percent_of_the_mean_size": 0.7, "mean_absolute_difference_in_changes_between_members_as_percent_of_their_mean_size": 3.9}, "B2GP-PLYP-D3(BJ) against ωB97M-V": {"on_each_member's_sign": {"agree": 3, "disagree": 0}, "on_each_pair's_order": {"agree": 2, "disagree": 0, "too_close_to_tell": 1}, "mean_difference": 0.153, "mean_absolute_difference_as_percent_of_the_mean_size": 4.3, "mean_absolute_difference_in_changes_between_members_as_percent_of_their_mean_size": 2.3}, "CCSD(T) against ωB97M-V": {"on_each_member's_sign": {"agree": 3, "disagree": 0}, "on_each_pair's_order": {"agree": 2, "disagree": 0, "too_close_to_tell": 1}, "mean_difference": -0.0167, "mean_absolute_difference_as_percent_of_the_mean_size": 1.2, "mean_absolute_difference_in_changes_between_members_as_percent_of_their_mean_size": 8.6}}}]}